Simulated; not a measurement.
{"formula": "LaZn2GaGe", "space_group": "Imm2", "property": "optical response and colour of a metal", "method": {"name": "r²SCAN", "program": "dft", "known_error": "In our tests on 21 metals, its reflectance near 633 nm missed the measured one by 4 percentage points in the median, but by 19 to 28 in copper, TiN and AuAl₂, and in an earlier test by 38 in VN."}, "notes": ["The spectrum is that of independent particles, without local fields or spin–orbit coupling. The free electrons' damping isn't calculated, but taken as 0.1 eV. The transitions between bands are smeared by 0.1 eV, and their lifetimes, which would smooth peaks and dips, are left out.", "A reflectance is a flat surface's at normal incidence, and the colour is that of its mirror reflection in daylight. They and ε are means over polarisations. The film is free-standing and has that mean ε, and the sunlight is AM1.5G. The sphere is far smaller than the wavelength, and a value for a range is a mean over photon energy. The dip is the lowest clear local minimum from 390 to 750 nm, and its place is only rough.", "r²SCAN misplaces the f levels of La, so the transitions from or to them are unreliable.", "The lowest plasmon is taken as the first energy at which ε₁ rises through zero with an ε₂ under 2, or under 5 if that zero is sharp. The strongest peak of energy loss can lie far higher. Over 8 eV ε₁ often grazes zero, so the plasmon can be many eV wide, and another zero could have counted. Its energy hasn't been tested against measurement."], "caution": "The crystal's structure or ground state is in some doubt; see the notes after the results.", "values": {"unscreened_plasma_energy_of_free_electrons_eV": 3.52, "least_unscreened_plasma_energy_over_polarisations_eV": 2.48, "polarisation_of_plasmon_and_onset": "along b", "lowest_plasmon_eV": 13.23, "interband_onset_eV": null, "reflectance_percent": {"450 nm": 59, "550 nm": 54, "633 nm": 56, "650 nm": 56}, "permittivity_at_633_nm": {"ε1": 0.73, "ε2": 24}, "dip_in_reflectance": {"wavelength_nm": 520, "reflectance_percent": 54}, "interband_ε2": {"0.5 eV": 90, "0.75 eV": 41, "1 eV": 40, "1.25 eV": 38, "1.5 eV": 29, "2 eV": 24, "3 eV": 18, "5 eV": 7.6}, "colour_CIELAB": {"L*": 79, "a*": 2, "b*": -3, "C*": 4}, "sunlight_absorbed_by_an_opaque_piece_percent": 39, "daylight_through_a_10_nm_film_percent": 19, "width_of_hyperbolic_range_eV": 0.0, "absorption_of_a_small_sphere_in_water_um2_per_um3": {"400 to 700 nm": 12, "700 to 1350 nm": 4.4}, "mean_interband_ε2_from_800_to_2500_nm": 42}, "structure": {"cell": {"a": 4.318, "b": 4.334, "c": 10.469}, "sites": [["La", "2a", 0, 0, 0], ["Zn", "2a", 0, 0, 0.371], ["Zn", "2b", 0, 0.5, 0.2505], ["Ga", "2b", 0, 0.5, 0.7503], ["Ge", "2a", 0, 0, 0.6055]], "relaxed_in": "r²SCAN", "starting_structure": "a calculated one from the Alexandria database"}, "ground_state": {"method": "r²SCAN", "program": "dft", "energy_above_hull_meV_per_atom": 48, "magnetic_order": "none"}, "notes_on_the_results": {"notes": ["The free electrons' plasma energy is 3.52 eV (3.7 along a, 4.2 along b and 2.5 along c). The plasmon is given for light polarised along b, where the crystal conducts best. That polarisation's ε₁ first rises through zero at 1.94 eV, but with an ε₂ of 22 that is too damped to count as a plasmon. The lowest zero that is sharp, or has little loss, is the plasmon at 13.23 eV.", "For light polarised along b, the ε₂ of the transitions between bands is already over 1 at 0.3 eV, the lowest energy that is looked at, so no onset is given. A clear window, in which it stays under 1 just above the plasmon, is looked for only where the plasmon lies under 5 eV.", "At 633 nm, by axis, ε is 3.3 + 23i along a, 0.09 + 22i along b and −1.1 + 26i along c. Depending on the polarisation, it reflects 54% along a, 55% along b and 59% along c, a contrast of 5 points.", "The absorption of a small sphere of it in water has no strong, clear peak between 0.5 and 5 eV, but rises to 65 μm² per μm³ by 5 eV. The sphere's plasmon needs ε₁ near −3.5 and a small ε₂.", "From 0.3 eV, the lowest energy that is looked at, to 2.56 eV, ε₁ is negative for one polarisation and positive for another. But to count as hyperbolic it has to be larger in size than ε₂ in both, and no such range is 0.05 eV wide. Within that stretch it comes nearest at 0.77 eV, where ε is −16 + 45i along a, −31 + 46i along b and 25 + 37i along c.", "The remaining notes are on the crystal's structure and ground state.", "The crystal lies 48 meV per atom above another structure of this formula, one built by analogy with a form of LaCu₂GaGe, in space group P4/nmm."]}, "run_times": {"this_property": ["r²SCAN single point with independent-particle optics (5 atoms, 600 k-points, 73 bands, k·p interpolation between the k-points): 58 s on 4 vCPUs (AMD EPYC)."]}}